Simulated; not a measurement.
{"formula": "SnO2", "space_group": "P4_2/mnm", "property": "point defect", "of": {"defect": "Sn vacancy"}, "method": {"name": "HSE06 supercell at one k-point, with the atoms held where r²SCAN left them after a search in PBEsol, and corrected for its size", "program": "VASP 6.6.1, with our DFT code for the band gap and the permittivities, and pydefect 0.10.1 for the correction", "known_error": "This sort of defect wasn't checked systematically, but donors' levels deeper than 0.1 eV were 0.3 eV from measured ones on average, and anion vacancies' 0.5 eV; it binds localised holes less deeply than our study in r²SCAN, by up to 2 eV in the widest gaps."}, "notes": ["Charges from +4 to −4 were calculated, in a supercell of 72 atoms whose images lie 9.5 Å apart. There, at one mean-value k-point, away from Γ, VASP relaxed 54 defect structures with PBEsol, and then, with r²SCAN, the best at each charge that the defect held. A relaxation stops, often at its first step in the second functional, once it is predicted to gain under 4 meV more in the first or 8 meV in the second, and that gain is counted. One that runs out of steps may have up to 50 meV left. The size correction (after Kumagai and Oba) uses a static permittivity of 9.6 to 11.9 by axis.", "The remaining notes are on the crystal's structure and ground state.", "The gap of an oxide of Zn, Cd, In or tetravalent Sn in r²SCAN is often half the real one."], "caution": "Some of these results are doubtful; see the notes after them.", "values": {"stable_charges": null, "transition_levels": null}, "structure": {"cell": {"a": 4.76, "c": 3.201}, "sites": [["Sn", "2a", 0, 0, 0], ["O", "4f", 0.3059, 0.3059, 0]], "relaxed_in": "r²SCAN", "starting_structure": "a calculated one from the Materials Project"}, "ground_state": {"method": "r²SCAN", "program": "our DFT code", "energy_above_hull_meV_per_atom": 0, "magnetic_order": "none"}, "notes_on_the_results": {"notes": ["VASP then ran HSE06 on ten of the defect's structures and on the perfect cell, with the atoms held. Those are the states that were stable in r²SCAN or might become so, and the hybrid hasn't tested any other charge. The valence-band top is the perfect cell's highest level, moved by r²SCAN's step from its k-point to the true top, and the gap of 2.8 eV is HSE06's by our DFT code. These values leave out spin–orbit coupling, which hardly changes the ground state's gap.", "Its levels in HSE06 aren't settled, since not every run finished soundly.", "Counting from the valence-band top, the study from r²SCAN's energies, in the same gap, has (+3/+1) at 0.77 eV; (+1/0) at 1.35 eV; (0/−3) unsettled at 2.02 eV; (−3/−4) at 2.66 eV. That study's energy at a charge of −3 isn't plain r²SCAN's, whose self-interaction tends to spread a carrier. The trapped hole's energy is taken from its orbital, as calculated in the same structure without that carrier. Not all of that study's levels are settled.", "These further numbers aren't settled. By HSE06's own states, at +3, +2, +1, 0, −1, −2, −3 and −4, (+3/0) lies 1.01 eV above the valence-band top, (0/−3) lies 0.68 eV below the conduction-band bottom and (−3/−4) lies 0.45 eV below the conduction-band bottom.", "The remaining notes are on the crystal's structure and ground state.", "The crystal's relaxation began in space group Pnnm with 6 atoms in the primitive cell, and ended within 0.03 Å of the higher symmetry of space group P4_2/mnm."]}, "run_times": {"this_property": ["Our DFT code, r²SCAN single point (6 atoms, 175 k-points): 5 s on 4 vCPUs (AMD EPYC).", "Our DFT code, HSE06 single point (6 atoms, 175 k-points): 10 s on 16 vCPUs (AMD EPYC).", "Our DFT code, r²SCAN single point with band energies (6 atoms, 250 k-points, bands at 4 k-points): 5 s on 4 vCPUs (AMD EPYC).", "Our DFT code, r²SCAN DFPT Γ-point phonons, permittivity and Born charges with their ground state (6 atoms, 192 k-points, further k-points of its own for the field's response): 42 s on 4 vCPUs (AMD EPYC).", "pydefect, finite-size charge corrections, 66 runs: 2 to 5 s each on 4 vCPUs, summing to 2.6 min.", "Its runs, timed or not, include those on the perfect crystal, and the semilocal search for the defect's structures."]}}